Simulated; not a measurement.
{"formula": "FeCO3", "space_group": "C2/c", "property": "the electronic and static permittivities, Born charges and optical vibrations at Γ", "method": {"name": "the dielectric response, starting from the crystal as relaxed in PBE+U (U = 3.5 eV on Fe)", "program": "our DFT code", "run_in": "PBE+U", "as_run": ["Our DFT code calculated the response to a field and the vibrations at Γ by perturbation theory in PBE+U, for the relaxed crystal, in its magnetic order."], "by_quantity": ["birefringence: PBE+U, of the electrons alone, at long wavelengths; in size", "refractive index: PBE+U, of the electrons alone, at long wavelengths"], "in_general": "Perturbation theory gives the electronic permittivity and, except in most magnets, the Born charges. Where it can't take the ground state's functional, another stands in. Harmonic vibrations give the ions' part. Against measurements, r²SCAN's electronic permittivity was typically 5% off (HSE06's 2%), at worst 31% high or 66% low, and the top frequency 3%. Across 120 crystals, r²SCAN's static permittivity was typically 4% off below 20, and 21% above. Our DFT code gives the electrons' response and force constants. A repeat uses VASP. Our own scripts take slopes where runs give only forces or Berry phases, impose symmetry and sum rules, find the modes, and apply Gonze and Lee's formulas."}, "notes": ["Our DFT code calculated the response to a field and the vibrations at Γ by perturbation theory in PBE+U, for the relaxed crystal, in its magnetic order."], "values": {"electronic_permittivity": 3.47, "static_permittivity": 8.9, "refractive_index": 1.863, "birefringence": 0.267, "lowest_optical_vibration_at_Γ_in_cm⁻¹": 127, "highest_vibration_at_Γ_without_the_longitudinal_shift_in_cm⁻¹": 1363, "highest_vibration_at_Γ_with_the_longitudinal_shift_in_cm⁻¹": 1516}, "structure": {"cell": {"a": 8.148, "b": 4.801, "c": 5.88, "beta": 117.47}, "sites": [["Fe", "4c", 0.25, 0.25, 0], ["C", "4e", 0, 0.2466, 0.25], ["O", "4e", 0, 0.9767, 0.25], ["O", "8f", 0.1368, 0.3813, 0.2478]], "relaxed_in": "PBE+U (U = 3.5 eV on Fe)", "starting_structure": "a measured one from the Crystallography Open Database"}, "notes_on_the_results": {"notes": ["Electronic permittivity ε∞, with the ions held: 3.73 along b, and from 2.85 to 3.83 in the plane of a and c, with a mean of 3.47. Well below the gap and above the vibrations, the mean gives a refractive index of 1.863, and the birefringence is 0.267.", "Born charges in e, as means over directions: Fe +2.50, C +2.37 (principal values +0.27, +3.38 and +3.46), O1 −1.62 (principal values −2.69, −1.43 and −0.74), O2 −1.63 (principal values −2.76, −1.40 and −0.72).", "Static permittivity, with the ions free and the cell held: 9.33 along b, and from 7.35 to 9.88 in the plane of a and c, with a mean of 8.85. Of the 5.38 that the ions add to the mean, 0.92 comes from the vibration at 170 cm⁻¹ (kinetic energy 54% Fe and 41% O), 0.87 from that at 189 cm⁻¹ (67% O and 31% Fe) and 0.77 from that at 282 cm⁻¹ (68% O and 26% Fe). The polar vibrations' mean frequency, weighted by what each adds and taken over inverse squares, is 222 cm⁻¹.", "Optical vibrations at Γ, without the longitudinal shift, run from 127 to 1363 cm⁻¹, and number 27. The lowest one's kinetic energy is 86% O and 14% C, and the highest one's 74% C and 26% O. With the field that a long polar wave brings, the highest frequency in any direction is 1516 cm⁻¹."]}, "run_times": {"this_calculation": ["Our DFT code, PBE+U DFPT Γ-point phonons, permittivity and Born charges with their ground state (10 atoms, 96 k-points, spin-polarised): 5.7 min on 16 vCPUs (AMD EPYC)."]}}